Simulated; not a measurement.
{"formula": "SnV4S8", "space_group": "F-43m", "property": "Mössbauer parameters", "of": {"nucleus": "119Sn"}, "method": {"name": "r²SCAN", "program": "dft", "known_error": "In our tests its isomer shifts missed 27 measured ones by 0.12 mm/s on average, and its splittings were typically a quarter off, and too large for tin(II)."}, "notes": ["The parameters are for atoms at rest. Velocities are for the γ ray of 23.87 keV. The splitting has the sign of eQVzz, for the excited level's tabulated quadrupole moment Q of −132 mb (Stone, IAEA, INDC(NDS)-0833, 2021).", "The hyperfine field rests on the calculated magnetic order, leaves out its orbital and dipolar parts, and isn't given as a value. At Sb in Pd₂MnSb it was 15% too large (Phys. Rev. C 13, OSTI 7362589).", "The isomer shift is against CaSnO₃ or SnO₂, from the density at the nucleus by a straight line that is fitted to the measured shifts of 27 sites. How well it ranks similar crystals hasn't been tested.", "Spin–orbit coupling is left out, which can move the gradients at and beside Sn. In our tests it moved some heavy elements' by next to nothing, and Bi's in Bi₂Se₃ by over half.", "The gradients are those of the magnetic state, whose order, uneven filling of the orbitals or slight distortion can give a site a gradient or an asymmetry that the structure's symmetry forbids.", "The remaining notes are on the crystal's structure and ground state.", "r²SCAN can choose the wrong magnetic order, or give one to a crystal that really has none."], "caution": "The crystal's structure or ground state is in some doubt; see the notes after the results.", "values": {"sites": {"Sn": {"isomer_shift_mm_per_s": 1.58, "quadrupole_splitting_mm_per_s": -0.01, "Vzz_1e21_V_per_m2": 0.073, "asymmetry": 0, "Vzz_axis": "along ⟨100⟩", "contact_hyperfine_field_T": null}}}, "structure": {"cell": {"a": 9.986}, "sites": [["Sn", "4a", 0, 0, 0], ["V", "16e", 0.3924, 0.3924, 0.3924], ["S", "16e", 0.1396, 0.1396, 0.1396], ["S", "16e", 0.6236, 0.6236, 0.6236]], "relaxed_in": "r²SCAN", "starting_structure": "a calculated one, made by putting other elements into a structure from the Materials Project or the Crystallography Open Database and relaxing it with the learned potential PET-OMat"}, "ground_state": {"method": "r²SCAN", "program": "dft", "energy_above_hull_meV_per_atom": 12, "magnetic_order": "antiferromagnetic"}, "notes_on_the_results": {"notes": ["At Sn the calculation gives a contact hyperfine field of zero.", "By Löwdin's projections, Sn's valence shell holds 1.22 s and 1.90 p electrons, of which the p orbital along the axis of Vzz holds 0.63 electrons, and the two across it 0.63 each on average. These counts move charge from anions to cations, so they compare only between sites with like neighbours, and to about 0.03 electron. In our tests an imbalance of under 0.2 electron followed the gradient poorly. In a few test crystals an s electron was worth about +3.6 mm/s of shift, and a p electron −0.4.", "The structure's symmetry would allow no gradient at Sn, but the magnetic order, or a distortion too slight to be shown, breaks that symmetry.", "The remaining notes are on the crystal's structure and ground state.", "In its magnetic order, a distortion strains the crystal by up to 1.1% and shifts atoms by up to 0.04 Å, which is averaged out in the structure that is given.", "Calculated moments can open a gap as narrow as this crystal's in one that is really a metal, as r²SCAN's do in TaSe₂, though a real gap may also be wider."]}, "run_times": {"this_property": ["r²SCAN single point with electric field gradients (26 atoms, 108 k-points, spin-polarised): 85 s on 16 vCPUs (AMD EPYC).", "r²SCAN single point (26 atoms, 108 k-points, spin-polarised): 64 s on 16 vCPUs (AMD EPYC).", "Together these used 40 vCPU-minutes."]}}